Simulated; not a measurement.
{"formula": "NbNi4B2", "space_group": "Cmmm", "property": "Bader charges", "method": {"name": "r²SCAN, with Bader's analysis of the density", "program": "our DFT code", "known_error": "In our tests on over 100 crystals, our DFT code's and VASP's mean charges of an element differed by 0.01 e in the median, and by about 0.3 e at most, in perchlorates, where our DFT code's match a calculation with all the electrons."}, "notes": ["A Bader charge is not an oxidation state: in a salt it's usually smaller, and in an alloy it also counts how the atoms share the space.", "Our own script averages the atoms' charges, and gives any maximum of the density on a bond between two like atoms of a non-metal or metalloid to those atoms.", "Electrons between the atoms, as in an electride, count as an atom's unless the density has a maximum there."], "caution": "The crystal's structure or ground state is in some doubt; see the notes after the results.", "structure": {"cell": {"a": 3.362, "b": 12.216, "c": 3.358}, "sites": [["Nb", "2a", 0, 0, 0], ["Ni", "4i", 0, 0.3261, 0], ["Ni", "4j", 0, 0.1737, 0.5], ["B", "4j", 0, 0.4281, 0.5]], "relaxed_in": "r²SCAN", "starting_structure": "a calculated one from the Alexandria database"}, "values": {"mean_charges_e": {"Nb": 1.59, "Ni": -0.11, "B": -0.57}, "mean_basin_volumes_Å3": {"Nb": 11.7, "Ni": 10.2, "B": 8.2}}, "ground_state": {"method": "r²SCAN", "program": "our DFT code", "energy_above_hull_meV_per_atom": 59, "magnetic_order": "ferromagnetic", "kind_of_order_is_decided_in_this_method": false}, "notes_on_the_results": {"notes": ["The remaining notes are on the crystal's structure and ground state.", "The magnetic order is undecided, since the lowest states are too close to rank with confidence. DFT often gives a metal weak moments that the real one lacks, so this one's may not be real."]}, "run_times": {"this_property": ["Our DFT code, r²SCAN single point with Bader charges (7 atoms, 1,280 k-points, spin-polarised): 41 s on 16 vCPUs (AMD EPYC)."]}}